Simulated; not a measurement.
{"formula": "YFe6Sn6", "space_group": "Immm", "property": "magnetic ground state among collinear orders", "method": {"name": "r²SCAN", "program": "dft", "known_error": "On metals of V to Ni other than oxides and halides in our tests, it told rightly whether a magnet has a net moment or is an antiferromagnet in 82 of 96, made strong magnets' net moments 14% too large on average, and gave moments to 13 of 22 that have no magnetic order. Its competing phases and elements may have used any of our builds. Put on one zero, their energies agreed within 0.13 meV per atom in nine of ten, but about one magnetic run in fifty ended in another state."}, "notes": ["The moments are spins alone, and a site's is that within a sphere whose radius is about 0.4 of its atom's shortest bond.", "A label such as Fe1 counts that element's sites, in the structure's order.", "The values with spin–orbit coupling rest on a further run, with no atom moved and the spins started along c. All the others leave it out.", "r²SCAN puts the magnetic metals Cr, Fe and Co too low in energy beside many of their compounds, so one that has been made can seem unstable, most of all where that element is among its competing phases. r²SCAN puts grey tin, the reference for Sn, about 0.1 eV per atom too far below white tin, the metal (against the real difference in Mehl et al., arXiv:2010.07168). So a metal's formation energy can be about 0.1 eV too high for each Sn atom, as our fit to measured intermetallics also finds, with a wide scatter. That changes its energy above the hull only where elemental Sn is a competing phase.", "Plain r²SCAN's moments in the antiferromagnetic metals that we tested were about right where the measured ones are large, but 1 to 2 μB too high where those are about 2 μB or less. Plain r²SCAN also gives moments, small or large, to many metals that have no magnetic order."], "caution": "Some of these results are doubtful; see the notes after them.", "values": {"magnetic_order": "antiferromagnetic", "kind_of_order_is_decided_in_this_method": false, "net_moment_μB_per_formula_unit": 0.0, "site_moments_μB": {"Fe1": [2.73, -2.73], "Fe2": [2.71, -2.71], "Fe3": [2.73, -2.73], "Fe4": [2.72, -2.72], "Sn1": [0.03, -0.03], "Sn8": [0.03, -0.03]}, "with_spin_orbit": {"sizes_of_spin_moments_μB": {"Fe": 2.72}}, "without_it_on_the_same_k_points": {"sizes_of_spin_moments_μB": {"Fe": 2.72}}, "list_of_orders": [{"order": "the ground state's order (spins opposed in none of the Fe2–Fe3 pairs at 2.70 Å, none of the Fe3–Fe4 pairs at 2.70 Å, none of the Fe1–Fe4 pairs at 2.71 Å and all of the Fe1–Fe1 pairs at 4.44 Å)", "energy_meV_per_magnetic_atom": -2.6}, {"order": "parallel spins", "energy_meV_per_magnetic_atom": 0}, {"order": "spins opposed in none of the Fe2–Fe3 pairs at 2.70 Å, none of the Fe3–Fe4 pairs at 2.70 Å, half of the Fe1–Fe4 pairs at 2.71 Å and all of the Fe1–Fe1 pairs at 4.44 Å", "energy_meV_per_magnetic_atom": 47}, {"order": "spins opposed in all of the Fe2–Fe3 pairs at 2.70 Å, none of the Fe3–Fe4 pairs at 2.70 Å, none of the Fe1–Fe4 pairs at 2.71 Å and all of the Fe1–Fe1 pairs at 4.44 Å", "energy_meV_per_magnetic_atom": 69}]}, "structure": {"cell": {"a": 5.421, "b": 8.966, "c": 28.097}, "sites": [["Y", "2a", 0, 0, 0], ["Y", "4j", 0.5, 0, 0.1696], ["Fe", "4h", 0, 0.2539, 0.5], ["Fe", "8k", 0.25, 0.25, 0.25], ["Fe", "8l", 0, 0.2472, 0.1668], ["Fe", "16o", 0.2495, 0.2469, 0.0833], ["Sn", "4g", 0, 0.3361, 0], ["Sn", "4i", 0, 0, 0.1121], ["Sn", "4i", 0, 0, 0.2242], ["Sn", "4i", 0, 0, 0.4448], ["Sn", "4j", 0.5, 0, 0.0563], ["Sn", "4j", 0.5, 0, 0.2807], ["Sn", "4j", 0.5, 0, 0.3904], ["Sn", "8l", 0, 0.1634, 0.3338]], "relaxed_in": "r²SCAN", "starting_structure": "a calculated one from the Materials Project"}, "ground_state": {"method": "r²SCAN", "program": "dft", "energy_above_hull_meV_per_atom": 70}, "notes_on_the_results": {"notes": ["By their coarse meshes of k-points, the list's energies can be several meV off.", "The magnetic order is undecided, since the lowest states are too close to rank with confidence. One of them has a net moment of 14.7 μB per formula unit, and the values are for another. Spins are parallel out to 2.71 Å, and opposed in all of the Fe1–Fe1 pairs at 4.41 Å and in all of the Fe4–Fe4 pairs at 4.43 Å. The spins form alternating (010) layers, 4.5 Å apart.", "This is the lowest state found from 25 collinear starts. The list's distances and energies, per Fe, are from rougher runs with fewer k-points, on the structure relaxed from parallel spins. With the two compared states relaxed and with the full k-points, this state lies 4.0 meV per Fe below parallel spins. The list leaves out further states, from +74 up."]}}